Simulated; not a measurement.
{"formula": "Ba2AuAs", "space_group": "Fm-3m", "property": "Bader charges", "method": {"name": "r²SCAN+rVV10, with Bader's analysis of the density", "program": "our DFT code", "known_error": "In our tests on over 100 crystals, our DFT code's and VASP's mean charges of an element differed by 0.01 e in the median, and by about 0.3 e at most, in perchlorates, where our DFT code's match a calculation with all the electrons."}, "notes": ["A Bader charge is not an oxidation state: in a salt it's usually smaller, and in an alloy it also counts how the atoms share the space.", "Our own script averages the atoms' charges, and gives any maximum of the density on a bond between two like atoms of a non-metal or metalloid to those atoms.", "The values leave out spin–orbit coupling."], "caution": "The crystal's structure or ground state is in some doubt; see the notes after the results.", "values": {"mean_charges_e": {"Ba": 1.3, "Au": -0.98, "As": -1.62}, "mean_basin_volumes_Å3": {"Ba": 26.6, "Au": 33.6, "As": 37.2}}, "structure": {"cell": {"a": 7.918}, "sites": [["Ba", "8c", 0.25, 0.25, 0.25], ["Au", "4a", 0, 0, 0], ["As", "4b", 0.5, 0.5, 0.5]], "relaxed_in": "r²SCAN+rVV10", "starting_structure": "a calculated one from the Open Quantum Materials Database"}, "ground_state": {"method": "r²SCAN+rVV10", "program": "our DFT code", "energy_above_hull_meV_per_atom": 16, "magnetic_order": "none"}, "notes_on_the_results": {"notes": ["The remaining notes are on the crystal's structure and ground state.", "At its size, the gap in r²SCAN+rVV10 is typically 20 to 40% too narrow, by our tests, and can be under half the real one."]}, "run_times": {"this_property": ["Our DFT code, r²SCAN+rVV10 single point with Bader charges (4 atoms, 7×7×7 k-mesh): 7 s on 4 vCPUs (AMD EPYC)."]}}